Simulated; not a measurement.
{"formula": "ScPSe3", "space_group": "R-3", "property": "relaxed structure and formation energy", "method": {"name": "r²SCAN+rVV10", "program": "dft", "known_error": "On layered crystals in our tests, it missed measured formation enthalpies by 0.08 eV per atom and volumes by 1.9% on average. Its competing phases and elements may have used any of our builds. Put on one zero, their energies agreed within 0.13 meV per atom in nine of ten, but about one magnetic run in fifty ended in another state."}, "notes": ["A learned potential took the relaxation's first steps, and DFT finished it. No distortion of lower symmetry was looked for, except any that an order of spins or orbitals brings, so the crystal may be unstable against one.", "The hull is built from a list of measured and predicted phases of these elements, in the same method. Most of those were relaxed by a learned potential and then loosely by DFT, which in a few left the potential's cell as it was.", "In our tests the cohesive energies of 22 transition metals missed by 0.4 eV per atom on average, and a compound carries its elements' errors in proportion.", "The states at the Fermi level are averaged over about 0.1 eV.", "The formation energy is relative to hcp Sc (ferromagnetic in r²SCAN+rVV10, unlike the real metal; the moments lower that metal by about 40 meV per Sc atom), black P (measured enthalpies usually start from red P or else from white P, which lies higher) and trigonal Se.", "Our list of phases has no other structure of this formula, so none was compared."], "values": {"formation_energy_eV_per_atom": -0.921, "energy_above_hull_meV_per_atom": 105, "cohesive_energy_eV_per_atom": 4.09, "band_gap_eV": 0.0, "states_at_fermi_level_per_eV_per_atom": 0.4, "unenhanced_sommerfeld_coefficient_mJ_per_K2_per_mol_of_atoms": 0.94, "density_g_per_cm3": 4.37, "volume_Å3_per_atom": 23.79, "magnetic_order": "none", "dimensions_of_bonding": 2, "is_polar": false, "nearest_neighbours_Å": {"P–P": 2.26, "P–Se": 2.29, "Sc–Se": 2.71}, "neighbours": {"Sc": "6 Se at 2.71 Å [ScSe₆ octahedron, angles 86 to 95°]", "P": "1 P at 2.26 Å and 3 Se at 2.29 Å", "Se": "1 P at 2.29 Å and 2 Sc at 2.71 Å"}, "shortest_distances_of_other_pairs_Å": {"Sc–Sc": 3.76}, "lowest_mixture_of_other_formulas": [{"formula": "ScPSe4", "space_group": "P-1", "share_of_atoms": 0.4, "formation_energy_eV_per_atom": -0.862, "structure_is_by_analogy": true}, {"formula": "Sc2Se3", "space_group": "Fddd", "share_of_atoms": 0.333, "formation_energy_eV_per_atom": -1.976, "structure_is_from": "the Materials Project"}, {"formula": "PSe", "space_group": "P2_1/c", "share_of_atoms": 0.267, "formation_energy_eV_per_atom": -0.082, "structure_is_from": "the Materials Project"}], "energy_above_that_mixture_meV_per_atom": 105}, "structure": {"cell": {"a": 6.507, "c": 19.46}, "sites": [["Sc", "6c", 0, 0, 0.1669], ["P", "6c", 0, 0, 0.442], ["Se", "18f", 0.001, 0.3429, 0.5855]], "relaxed_in": "r²SCAN+rVV10", "before_relaxation": {"source": "a calculated one from the Open Quantum Materials Database", "space_group": "R-3", "cell": {"a": 6.542, "c": 20.871}, "sites": [["Sc", "6c", 0, 0, 0.1667], ["P", "6c", 0, 0, 0.4454], ["Se", "18f", 0.0003, 0.3453, 0.581]]}}, "notes_on_the_results": {"notes": ["Through its 6 Se, Sc shares edges with 3 Sc, and corners with 6 P. Through its 3 Se, P shares corners with 6 Sc.", "The strongest bonds, judged by their lengths, form layers, and the shortest contact between those is Se–Se at 3.81 Å.", "No lower state came from starting with parallel or opposed spins."]}, "run_times": {"relaxation_and_ground_state": ["The learned potential PET-MAD, first guess at the structure, which DFT may not use (10 atoms): 15 s on 4 vCPUs (AMD EPYC).", "r²SCAN+rVV10 single point, 3 runs (10 atoms): from 11 s (200 k-points, light settings) to 17 s (50 k-points, spin-polarised) on 4 vCPUs (AMD EPYC), summing to 41 s.", "r²SCAN+rVV10 single point, 8 runs (spin-polarised, light settings): from 5 s (10 atoms, 196 k-points) to 38 s (20 atoms, 100 k-points) on 16 vCPUs (AMD EPYC), summing to 2.1 min.", "r²SCAN+rVV10 relaxation, 3 runs (10 atoms): from 8 s (196 k-points, 2 steps) to 14 s (432 k-points, 3 steps) on 16 vCPUs (AMD EPYC), summing to 35 s.", "r²SCAN+rVV10 single point with band energies (10 atoms, 200 k-points, bands at 138 k-points): 12 s on 16 vCPUs (AMD EPYC).", "Together these used 49 vCPU-minutes."]}}